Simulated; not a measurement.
{"formula": "C20H20O6", "space_group": "P-1", "property": "Bader charges", "method": {"name": "r²SCAN+rVV10, with Bader's analysis of the density", "program": "our DFT code", "known_error": "In our tests on over 100 crystals, our DFT code's and VASP's mean charges of an element differed by 0.01 e in the median, and by about 0.3 e at most, in perchlorates, where our DFT code's match a calculation with all the electrons."}, "notes": ["Sites are numbered by element in the order of the structure's list, and are given only where an element's atoms differ by 0.05 e or more.", "A Bader charge is not an oxidation state: in a salt it's usually smaller, and in an alloy it also counts how the atoms share the space.", "Our own script averages the atoms' charges, and gives any maximum of the density on a bond between two like atoms of a non-metal or metalloid to those atoms.", "The remaining notes are on the crystal's structure and ground state.", "In a crystal of molecules, the gap in r²SCAN+rVV10 was typically 35 to 45% narrower than by G₀W₀ in our tests."], "values": {"mean_charges_e": {"C": 0.25, "H": 0.12, "O": -1.22}, "charges_of_unlike_sites_e": {"C1": -0.05, "C2": -0.02, "C3": 0.03, "C4": -0.02, "C5": 0.5, "C6": 0.0, "C7": -0.03, "C8": -0.02, "C9": 1.65, "C10": 0.46, "H1": 0.09, "H2": 0.08, "H3": 0.07, "H4": 0.02, "H5": 0.05, "H6": 0.03, "H7": 0.66, "H8": 0.06, "H9": 0.05, "H10": 0.05, "O1": -1.16, "O2": -1.25, "O3": -1.23}, "mean_basin_volumes_Å3": {"C": 9.2, "H": 5.8, "O": 16.1}}, "structure": {"cell": {"a": 5.3, "b": 8.07, "c": 10.21, "alpha": 91.39, "beta": 85.4, "gamma": 72.64}, "sites": [["C", "2i", 0.0249, 0.2011, 0.2542], ["C", "2i", 0.0151, 0.7052, 0.8581], ["C", "2i", 0.0681, 0.0256, 0.597], ["C", "2i", 0.0996, 0.9269, 0.7199], ["C", "2i", 0.1831, 0.7371, 0.9477], ["C", "2i", 0.2028, 0.9258, 0.461], ["C", "2i", 0.2645, 0.9573, 0.8113], ["C", "2i", 0.3083, 0.8639, 0.9242], ["C", "2i", 0.3335, 0.7363, 0.473], ["C", "2i", 0.3923, 0.6626, 0.1444], ["H", "2i", 0.0805, 0.3941, 0.1218], ["H", "2i", 0.1335, 0.1406, 0.6087], ["H", "2i", 0.1544, 0.2292, 0.3228], ["H", "2i", 0.3171, 0.7927, 0.1929], ["H", "2i", 0.3464, 0.9847, 0.4156], ["H", "2i", 0.3608, 0.0573, 0.7943], ["H", "2i", 0.3411, 0.4285, 0.4863], ["H", "2i", 0.4016, 0.5647, 0.2167], ["H", "2i", 0.4382, 0.8904, 0.9928], ["H", "2i", 0.4098, 0.3565, 0.9053], ["O", "2i", 0.2133, 0.6383, 0.0546], ["O", "2i", 0.2173, 0.6263, 0.462], ["O", "2i", 0.4187, 0.2995, 0.4992]], "relaxed_in": "r²SCAN+rVV10", "starting_structure": "a measured one from the Crystallography Open Database"}, "ground_state": {"method": "r²SCAN+rVV10", "program": "our DFT code", "energy_above_hull_meV_per_atom": 201, "magnetic_order": "none"}, "notes_on_the_results": {"notes": ["The basins leave out 4% of the cell, where the density is under 0.001 electrons per bohr³.", "The remaining notes are on the crystal's structure and ground state.", "Its volume ends 5% smaller than in the measured structure from which it began. The calculation leaves out thermal and zero-point expansion."]}, "run_times": {"this_property": ["Our DFT code, r²SCAN+rVV10 single point with Bader charges (46 atoms, 96 k-points): 38 s on 16 vCPUs (AMD EPYC)."]}}